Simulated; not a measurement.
{"formula": "MgCdSeS", "space_group": "R3m", "property": "spin–orbit splittings at the band edges", "method": {"name": "r²SCAN with spin–orbit coupling", "program": "dft", "known_error": "In our tests on 11 semiconductors with no atom heavier than tellurium, r²SCAN's split-off energies were typically 5% under the measured ones (in Carrier and Wei, arXiv:cond-mat/0403409), while its gaps are usually too narrow, and its spin splittings have had only one test against measurement (Sakano et al., arXiv:1205.3005)."}, "notes": ["The bands, and so the gap, were made self-consistent with spin–orbit coupling, with no atom moved.", "The remaining notes are on the crystal's structure and ground state.", "The gap in r²SCAN+rVV10 is typically 20 to 30% too narrow, by our tests."], "structure": {"cell": {"a": 4.15, "c": 20.441}, "sites": [["Mg", "3a", 0, 0, 0], ["Cd", "3a", 0, 0, 0.4907], ["Se", "3a", 0, 0, 0.8745], ["S", "3a", 0, 0, 0.3667]], "relaxed_in": "r²SCAN+rVV10", "starting_structure": "a calculated one from the Alexandria database"}, "values": {"r²SCAN_gap_without_the_coupling_eV": 1.92, "r²SCAN_gap_with_the_coupling_eV": 1.81, "valence_top_at": "Γ", "conduction_bottom_at": "Γ", "valence_spin_splitting_meV": 0, "valence_spin_splitting_coefficient_α_eV_Å": "under 0.05", "conduction_spin_splitting_meV": 0, "conduction_spin_splitting_coefficient_α_eV_Å": 0.11}, "ground_state": {"method": "r²SCAN+rVV10", "program": "dft", "energy_above_hull_meV_per_atom": 68, "magnetic_order": "none"}, "notes_on_the_results": {"notes": ["Without the coupling, neither edge is a threefold level that lies clear of the other bands, so no split-off energy is given.", "Spins at the valence edge: the band's two branches lie within 1 meV of each other. Near Γ they have no splitting that is linear in k, or one with a coefficient under 0.05 eV Å.", "Spins at the conduction edge: the band's two branches lie within 1 meV of each other. Near Γ they part by 2αk, with a linear coefficient α of 0.11 eV Å across [0 0 1] and next to nothing along it. The spins circle round the point at right angles to k, in Rashba's pattern. Their component along any one axis makes up at most 50% of their squared length, with each direction of k weighted by its splitting squared. By the same measure, Rashba's pattern makes up 100%."]}, "run_times": {"this_property": ["r²SCAN single point, 2 runs (4 atoms): 5 s (108 k-points) and 8 s (392 k-points) on 4 vCPUs (AMD EPYC).", "r²SCAN single point with band energies, 2 runs (4 atoms, 108 k-points): 4 s (bands at 68 k-points) and 4 s (bands at 3 k-points) on 4 vCPUs (AMD EPYC).", "r²SCAN+SOC single point with band energies (4 atoms, 108 k-points, with a search for the band edges over many further k-points): 7 s on 16 vCPUs (AMD EPYC).", "Together these used 3.3 vCPU-minutes."]}}